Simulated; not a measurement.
{"formula": "LaRhCuGaSn", "space_group": "P4/nmm", "property": "electric field gradients and quadrupole couplings", "method": {"name": "r²SCAN", "program": "dft", "known_error": "In our tests on 74 crystals, 83 quadrupole couplings of various elements lay typically 10% from the measured ones, and within 25% four times in five, though small ones can be far off."}, "notes": ["The gradients are for atoms at rest. Vzz is the tensor's principal value of largest size. A coupling is the size of eQVzz/h, for the isotope's tabulated quadrupole moment Q (Stone, IAEA, INDC(NDS)-0833, 2021).", "Spin–orbit coupling is left out, which can move the gradients at and beside Sn. In our tests it moved some heavy elements' by next to nothing, and Bi's in Bi₂Se₃ by over half."], "caution": "Some of these results are doubtful; see the notes after them.", "structure": {"origin_choice": 2, "cell": {"a": 4.496, "c": 9.981}, "sites": [["La", "2c", 0.25, 0.25, 0.2356], ["Rh", "2c", 0.25, 0.25, 0.6447], ["Cu", "2a", 0.75, 0.25, 0], ["Ga", "2c", 0.25, 0.25, 0.8888], ["Sn", "2b", 0.75, 0.25, 0.5]], "relaxed_in": "r²SCAN", "starting_structure": "a calculated one from the Open Quantum Materials Database"}, "values": {"sites": {"La": {"Vzz_1e21_V_per_m2": 7.7, "asymmetry": 0.0, "isotope": "139La", "quadrupole_coupling_size_MHz": 38.3, "highest_NQR_line_MHz": 8.22}, "Rh": {"Vzz_1e21_V_per_m2": null}, "Cu": {"Vzz_1e21_V_per_m2": 4.17, "asymmetry": 0.0, "Vzz_axis": "along c", "isotope": "63Cu", "quadrupole_coupling_size_MHz": 22.2, "highest_NQR_line_MHz": 11.1}, "Ga": {"Vzz_1e21_V_per_m2": -3.72, "asymmetry": 0.0, "isotope": "69Ga", "quadrupole_coupling_size_MHz": 15.4, "highest_NQR_line_MHz": 7.68}, "Sn": {"Vzz_1e21_V_per_m2": -9.18, "asymmetry": 0.0}}}, "ground_state": {"method": "r²SCAN", "program": "dft", "energy_above_hull_meV_per_atom": 68, "magnetic_order": "none"}, "notes_on_the_results": {"notes": ["In 10²¹ V/m², Vzz comes out as −0.5 (asymmetry 0.00) at Rh. That isn't given as a value, since it changes much with the k-points.", "By Löwdin's projections, Cu's d orbitals hold 9.71 electrons, and dxy + dx²−y² − (dxz + dyz)/2 − dz² is −0.01, with z along the axis of Vzz. These counts move charge from anions to cations, so they compare only between sites with like neighbours, and to about 0.03 electron. A positive imbalance makes Vzz more positive, but uneven p orbitals, which aren't counted, often outweigh it.", "At La, Ga and Sn, a coarser mesh of k-points may change the gradient by up to a quarter, or by 0.04 × 10²¹ V/m² where it is small."]}, "run_times": {"this_property": ["r²SCAN single point with electric field gradients, 2 runs (10 atoms): 17 s (968 k-points) and 24 s (1,960 k-points) on 16 vCPUs.", "r²SCAN single point (10 atoms, 432 k-points): 78 s on 4 vCPUs (Intel Xeon).", "Together these used 16 vCPU-minutes."]}}